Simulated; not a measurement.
{"formula": "La3CuSiSe7", "space_group": "P6_3", "property": "point defect", "of": {"defect": "Cu vacancy"}, "method": {"name": "DD-RSH-CAM supercell at one k-point, with the atoms held where r²SCAN+rVV10 left them after a search in PBEsol, and corrected for its size", "program": "VASP 6.6.1, with our DFT code for the band gap and the permittivities, and pydefect 0.10.1 for the correction"}, "notes": ["Charges from +1 to −1 were calculated, in a supercell of 48 atoms whose images lie 10.7 Å apart. There, at one mean-value k-point, away from Γ, VASP relaxed nine defect structures with PBEsol, and then, with r²SCAN+rVV10, the best at each charge that the defect held. A relaxation stops, often at its first step in the second functional, once it is predicted to gain under 4 meV more in the first or 8 meV in the second, and that gain is counted. One that runs out of steps may have up to 50 meV left. The size correction (after Kumagai and Oba) uses a static permittivity of 14.6 to 15.7 by axis.", "The remaining notes are on the crystal's structure and ground state.", "r²SCAN+rVV10 puts Cu's and Ag's filled d levels too high, so such a compound's gap is typically 0.6 to 1.1 eV too narrow, and can close."], "caution": "Some of these results are doubtful; see the notes after them.", "structure": {"cell": {"a": 10.713, "c": 6.099}, "sites": [["La", "6c", 0.1281, 0.3565, 0], ["Cu", "2a", 0, 0, 0.4748], ["Si", "2b", "1/3", "2/3", 0.5874], ["Se", "2b", "1/3", "2/3", 0.2191], ["Se", "6c", 0.0899, 0.2516, 0.4855], ["Se", "6c", 0.1079, 0.5837, 0.7292]], "relaxed_in": "r²SCAN+rVV10", "starting_structure": "a calculated one from the Materials Project"}, "values": {"host_band_gap_eV": 2.48, "stable_charges": [1, 0, -1], "further_charges_may_be_stable": true, "transition_levels": [{"charges": "+1/0", "above_valence_band_eV": 0.26, "below_conduction_band_eV": 2.21}, {"charges": "0/-1", "above_valence_band_eV": 0.44, "below_conduction_band_eV": 2.04}]}, "ground_state": {"method": "r²SCAN+rVV10", "program": "our DFT code", "energy_above_hull_meV_per_atom": 0, "magnetic_order": "none"}, "notes_on_the_results": {"notes": ["VASP then ran DD-RSH-CAM on four of the defect's structures and on the perfect cell, with the atoms held. Those are the states that were stable in r²SCAN or might become so, and the hybrid hasn't tested any other charge. The valence-band top is the perfect cell's highest level, moved by r²SCAN's step from its k-point to the true top, and the gap of 2.5 eV is DD-RSH-CAM's by our DFT code. DD-RSH-CAM's share of exact exchange falls from 100% at short range to 13% at long range, which is the inverse of the crystal's electronic permittivity, and is half way between at 0.4 Å. In our tests DD-RSH-CAM gives Cu₂O its measured gap, but makes those of CuCl, CuBr and CuI 0.5 to 0.8 eV too wide.", "As the Fermi level rises through the gap, the defect's charge goes from +1 to 0, then −1. (+1/0) lies 0.26 eV above the valence-band top and 2.21 eV below the conduction-band bottom. (0/−1) lies 0.44 eV above the valence-band top and 2.04 eV below the conduction-band bottom.", "Counting from the valence-band top, the study from r²SCAN+rVV10's energies, in HSE06's gap of 2.3 eV, has (0/−1) at 0.27 eV. That puts (0/−1) 2.00 eV below HSE06's conduction-band bottom. That study's energy at a charge of 0 isn't plain r²SCAN's, whose self-interaction tends to spread a carrier. The trapped hole's energy is taken from its orbital, as calculated in the same structure without that carrier.", "At a charge of −1, its 3 nearest Se (at first 2.37 Å away) move about 0.05 Å outwards. At a charge of 0, with one unpaired electron and 44% of the atoms' spin on one Se, its 3 nearest Se (at first 2.37 Å away) move about 0.05 Å outwards. At a charge of +1, its 3 nearest Se (at first 2.37 Å away) move by up to 0.3 Å outwards and 0.8 Å inwards, and two Se have formed a bond of 2.43 Å.", "Much of the conduction-band bottom lies on La, whose 4f levels r²SCAN+rVV10 misplaces, so the defect's levels are less sure than usual.", "No starting structure put a second hole into the first one's distortion, so a state with two may lie lower than any here, which would deepen its level or add one.", "The charge 0 is stable by only 0.09 eV, which is within this method's error, so it may not be stable at all."], "on_the_method": {"known_error": "This sort of defect wasn't checked systematically, but donors' levels deeper than 0.1 eV were 0.4 eV from measured ones on average, and anion vacancies' 0.2 eV."}}, "run_times": {"this_property": ["Our DFT code, r²SCAN DFPT permittivity and Born charges with their ground state (24 atoms, 45 k-points, further k-points of its own for the field's response): 1.7 min on 16 vCPUs (AMD EPYC).", "Our DFT code, RPA@r²SCAN dielectric matrix at one q-point with its ground state (24 atoms, 2 k-points, 2,529 empty bands, 100 eV screening cutoff): 1.8 min on 16 vCPUs (AMD EPYC).", "Our DFT code, DD-RSH-CAM single point (24 atoms, 36 k-points): 6.8 min on 32 vCPUs (Intel Xeon).", "Our DFT code, DD-RSH-CAM's screened stand-in single point with band energies (24 atoms, 36 k-points, bands at 3 k-points): 7.5 min on 32 vCPUs (AMD EPYC).", "Our DFT code, r²SCAN single point (24 atoms, 36 k-points): 43 s on 4 vCPUs (AMD EPYC).", "Our DFT code, r²SCAN single point (24 atoms, 96 k-points): 17 s on 16 vCPUs (AMD EPYC).", "Our DFT code, r²SCAN single point with band energies, 2 runs (24 atoms, 36 k-points): 35 s (bands at 37 k-points) and 36 s (bands at 27 k-points) on 16 vCPUs (AMD EPYC).", "Our DFT code, HSE06 single point with band energies (24 atoms, 36 k-points, bands at 3 k-points): 6.8 min on 32 vCPUs (AMD EPYC).", "Our DFT code, r²SCAN single point with band energies (24 atoms, 45 k-points, bands at 4 k-points): 44 s on 4 vCPUs (AMD EPYC).", "Our DFT code, r²SCAN DFPT Γ-point phonons, permittivity and Born charges with their ground state (24 atoms, 45 k-points, further k-points of its own for the field's response): 3.4 min on 16 vCPUs (AMD EPYC).", "pydefect, finite-size charge corrections, 17 runs: 2 to 3 s each on 4 vCPUs (AMD EPYC), summing to 37 s.", "Its runs, timed or not, include those on the perfect crystal, and the semilocal search for the defect's structures."]}}